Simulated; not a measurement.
{"formula": "FrYbCuS3", "space_group": "Cmcm", "property": "magnetic ground state among collinear orders", "method": {"name": "r²SCAN+rVV10", "program": "dft", "known_error": "On compounds of Ce, Yb and the actinides in our tests, it told rightly whether a magnet has a net moment or is an antiferromagnet in 29 of 41, and gave moments to 30 of 43 that have no magnetic order."}, "notes": ["The moments are spins alone, and a site's is that within a sphere whose radius is about 0.4 of its atom's shortest bond.", "A label such as S1 counts that element's sites, in the structure's order.", "The values with spin–orbit coupling rest on a further run, with no atom moved and the spins started along c. All the others leave it out.", "Nearly all the compounds of Fr from which the hull is built are copies of like elements' compounds, so a missing competing phase is likelier than usual.", "r²SCAN binds trivalent Yb too weakly, by about 0.6 eV for each Yb atom beyond its usual error, and divalent YbCl₂ by 0.4, in our tests against measurement. It also puts Yb's filled 4f levels too high, which narrows the gap of a compound of divalent Yb or closes it.", "r²SCAN+rVV10 can give a metal moments that are too large, or that the real one lacks, and can choose the wrong order."], "caution": "Some of these results are doubtful; see the notes after them.", "values": {"magnetic_order": "antiferromagnetic", "kind_of_order_is_decided_in_this_method": false, "net_moment_μB_per_formula_unit": 0.0, "site_moments_μB": {"Yb": [0.69, -0.69], "Cu": [0.31, -0.31], "S1": [0.16, -0.16], "S2": [0.13, -0.13]}, "with_spin_orbit": {"sizes_of_spin_moments_μB": {"Yb": 0.6, "Cu": 0.32, "S": 0.14}}, "without_it_on_the_same_k_points": {"sizes_of_spin_moments_μB": {"Yb": 0.69, "Cu": 0.33, "S": 0.15}}, "list_of_orders": [{"order": "the ground state's order (spins opposed in none of the Cu–Cu pairs at 3.92 Å, none at 5.38 Å, none of the Yb–Yb pairs at 5.20 Å and all of the Cu–Yb pairs at 7.43 Å)", "energy_meV_per_magnetic_atom": -3.3}, {"order": "parallel spins", "energy_meV_per_magnetic_atom": 0}, {"order": "spins opposed in all of the Cu–Cu pairs at 3.92 Å, all at 5.38 Å, none of the Yb–Yb pairs at 5.20 Å and none of the Cu–Yb pairs at 7.43 Å", "energy_meV_per_magnetic_atom": 7.7}]}, "structure": {"cell": {"a": 3.918, "b": 15.3, "c": 10.401}, "sites": [["Fr", "4c", 0, 0.2649, 0.25], ["Yb", "4a", 0, 0, 0], ["Cu", "4c", 0, 0.545, 0.25], ["S", "4c", 0, 0.9621, 0.25], ["S", "8f", 0, 0.3855, 0.5582]], "relaxed_in": "r²SCAN+rVV10", "starting_structure": "a guess, made by putting other elements into another crystal's structure, with its cell estimated from like compounds, by learned potentials and a fit to DFT's volumes"}, "ground_state": {"method": "r²SCAN+rVV10", "program": "dft", "energy_above_hull_meV_per_atom": 18}, "notes_on_the_results": {"notes": ["By their coarse meshes of k-points, the list's energies can be several meV off.", "The magnetic order is undecided, since the lowest states are too close to rank with confidence. One of them has a net moment of 1.7 μB per formula unit, and the values are for another. Spins are parallel out to 7.84 Å, and opposed in all of the Yb–Yb pairs at 7.90 Å and in none at 9.40 Å. The spins form alternating (010) layers, 7.6 Å apart.", "This is the lowest state found from 11 collinear starts. The list's distances and energies, per Yb, are from rougher runs with fewer k-points, on the structure relaxed from parallel spins. With the full k-points, and relaxed only where that promised a gain, this state lies 3.6 meV per Yb below parallel spins. Relaxing this order promised next to no gain, so its structure is the one to which the parallel start relaxed. The list leaves out further states, from +8.5 up.", "With an open 4f shell on Yb, the crystal may really have a gap: in our tests r²SCAN left none in NaYbS₂, to which HSE06 gave 2.2 eV.", "Spin–orbit coupling takes the ground state's density of states at the Fermi level from 0.50 to 0.62 per eV per atom."]}}